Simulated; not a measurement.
{"formula": "BaPdP", "space_group": "P2_1/c", "property": "refractive index and optical absorption", "method": {"name": "r²SCAN+rVV10 by independent particles, moved to HSE06's gap, without excitons, local fields, phonons or spin–orbit coupling", "program": "dft", "known_error": "In our tests on 54 crystals with direct gaps over 1.2 eV, it missed the refractive index measured below the gap by 3% on average, while Abbe numbers were about a quarter too high, and absorption near the edge was often only half the measured."}, "notes": ["The onsets share the error of HSE06's gap. In our tests on nine compounds of Pd, Pt or Ir without moments, none an oxide, fluoride or chloride, HSE06 missed the measured gap by 0.3 eV on average, either way.", "Coordinates of k are in the reciprocal axes of the conventional cell."], "caution": "Some of these results are doubtful; see the notes after them.", "structure": {"cell": {"a": 6.209, "b": 7.78, "c": 7.862, "beta": 128.26}, "sites": [["Ba", "4e", 0.1295, 0.0189, 0.3178], ["Pd", "4e", 0.5002, 0.623, 0.38], ["P", "4e", 0.4258, 0.6741, 0.6378]], "relaxed_in": "r²SCAN+rVV10", "starting_structure": "a calculated one from the Materials Project"}, "values": {"refractive_index_at_long_wavelengths": 4.59, "electronic_permittivity": 21.1, "refractive_index_at_589_nm": 2.59, "refractive_index_at_589_nm_by_polarisation": {"at 5° from c": 2.09, "along b": 2.63, "nearly perpendicular to the bc plane": 3.43}, "birefringence_at_long_wavelengths": 2.259, "birefringence_at_589_nm": 1.34, "abbe_number": null, "onset_of_direct_absorption_at_1_per_μm_eV": 0.82, "onset_above_band_gap_eV": 0.32, "onset_of_direct_absorption_at_10_per_μm_eV": 0.94, "direct_absorption_at_589_nm_per_μm": 33, "efficiency_of_an_ideal_solar_cell_0.5_μm_thick_by_direct_absorption_percent": 11.7}, "ground_state": {"method": "r²SCAN+rVV10", "program": "dft", "energy_above_hull_meV_per_atom": 9, "magnetic_order": "none"}, "notes_on_the_results": {"notes": ["Every transition is moved up by 0.30 eV, which makes the least direct gap 0.82 eV, as in HSE06. The band gap in HSE06 is 0.50 eV, and without phonons nothing is absorbed between the two.", "The transition across r²SCAN+rVV10's least direct gap, at a point near k = (0.4, 0.42, −0.02), is allowed: its Kane energy 2|p|²/m is 1.91 eV, as a mean over polarisations.", "Some polarisation reaches 1 per μm at 0.82 eV, and at 1.08 eV all of them do, a spread of 0.26 eV. The first polarisation lies along b and the last perpendicular to the bc plane, 90° apart.", "Up to 8 eV, the mean ε₂, smoothed by 0.1 eV, has peaks of 36 at 1.3 eV and 12 at 2.3 eV.", "Light of 589 nm lies above the direct gap, so the index there is the real part of a complex one, which we haven't tested and which can change fast with the wavelength. The mean index rises by 0.5719 from 656 to 486 nm, for an Abbe number of 2.8, which doesn't count, since the crystal absorbs at or near those wavelengths.", "Sunlight (AM1.5G) offers 66.7 mA/cm² above the band gap of 0.50 eV, of which a film 500 nm thick on a mirror, with no reflection at its front, absorbs 53.1 by direct transitions. With only the radiative loss of a perfect absorber with that gap, a film's efficiency would be 11.7%.", "The remaining notes are on the crystal's structure and ground state.", "The crystal lies 9 meV per atom above another structure of this formula, one built by analogy with a form of BaPtP, in space group P2_13.", "In r²SCAN+rVV10, a gap as narrow as this crystal's is often half the real one, or less."]}, "run_times": {"this_property": ["HSE06 single point with band energies, 4 runs (12 atoms, 60 k-points): from 24 s (bands at 17 k-points) to 72 s (bands at 16 k-points) on 16 vCPUs, summing to 2.9 min.", "r²SCAN+rVV10 single point with independent-particle optics (12 atoms, 120 k-points, 60-point k-mesh for the optics, 161 bands, k·p interpolation between the k-points): 42 s on 16 vCPUs (Intel Xeon).", "r²SCAN+rVV10 single point with independent-particle optics (12 atoms, 120 k-points, 1 k-point for the optics, 59 empty bands): 35 s on 16 vCPUs (Intel Xeon).", "Together these used 67 vCPU-minutes."]}}